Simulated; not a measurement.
{"formula": "Rb2GaPuBr6", "space_group": "P2_1/c", "property": "altermagnetism and spin splitting", "method": {"name": "r²SCAN+U (U = 1 eV on Pu)", "program": "dft", "known_error": "Its classing of a given order agreed with a second analysis for all 137 antiferromagnets in our tests, so it is as sure as the calculated order and structure."}, "notes": ["These values belong to the calculated collinear order, which may well not be the real one, and another order would have others.", "In the calculated order, spins are opposed in all of the Pu–Pu pairs at 7.82 Å and in none at 8.02 Å. The real crystal's pattern can be another.", "The values leave out spin–orbit coupling.", "The remaining notes are on the crystal's structure and ground state.", "The moments on plutonium are the spins alone, without the orbital moment, which opposes the spin and is usually as large or larger. The real moments on plutonium, and their order, may be quite different, or they may vanish. With five 5f electrons plutonium's real moment is about 1 μB at most, and with six it is zero, so a larger spin here doesn't mean a larger real moment.", "With spin–orbit coupling a gap in r²SCAN+U is usually too narrow, so it needn't be nearer the real one than the gap without.", "r²SCAN+U can choose the wrong magnetic order, or give one to a crystal that really has none."], "caution": "Some of these results are doubtful; see the notes after them.", "structure": {"cell": {"a": 7.816, "b": 8.421, "c": 13.647, "beta": 123.59}, "sites": [["Rb", "4e", 0.2181, 0.0813, 0.7489], ["Ga", "2a", 0, 0, 0], ["Pu", "2d", 0.5, 0, 0.5], ["Br", "4e", 0.1473, 0.1854, 0.4502], ["Br", "4e", 0.2706, 0.7086, 0.4485], ["Br", "4e", 0.3613, 0.0276, 0.2571]], "relaxed_in": "r²SCAN+U (U = 1 eV on Pu)", "starting_structure": "a calculated one from the Alexandria database"}, "values": {"is_altermagnet": false, "largest_spin_moment_within_a_sphere_μB": 4.81, "best_other_order_less_best_altermagnet_meV_per_magnetic_atom": -0.3}, "ground_state": {"method": "r²SCAN+U", "program": "dft", "energy_above_hull_meV_per_atom": 55, "magnetic_order": "antiferromagnetic", "kind_of_order_is_decided_in_this_method": false}, "notes_on_the_results": {"notes": ["It isn't an altermagnet, since a translation takes one spin's atoms to the other's, which makes the two spins' bands the same at every k-point. Of the orders that were searched, the best altermagnet lies within 0.5 meV per Pu of it, which is too close to rank. That compares the best order of each sort on the structure and k-points of the search's rougher runs, and so leaves out what each gains by relaxing.", "The remaining notes are on the crystal's structure and ground state.", "The magnetic order is undecided, since the lowest states are too close to rank with confidence. The spins lie 7.8 Å or more apart and hardly couple, so they would be paramagnetic at all but the lowest temperatures.", "The gap depends on the order: in r²SCAN+U and on the same k-points, another state, with a net moment of 5.0 μB per formula unit, has a gap that is 0.16 eV narrower.", "The ground state's band edges weren't searched for again with spin–orbit coupling, so its gap with that may be too wide."]}}